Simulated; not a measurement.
{"formula": "AuIn2", "space_group": "Fm-3m", "property": "relaxed structure and ground state", "method": {"name": "rev-vdW-DF2", "program": "VASP 6.6.1", "in_general": "The crystal is relaxed with density functional theory in VASP, a plane-wave PAW code, using rev-vdW-DF2, a nonlocal van der Waals functional, with spin. DFT starts from a learned potential's guess (PET-MAD or PET-OMat) where that lies near the starting structure, and from the starting structure too where the guess goes far. A few collinear magnetic orders are tried wherever a moment survives, and the relaxation keeps the starting symmetry unless such an order lowers it. All this is at 0 K, for perfectly ordered crystals, without zero-point energy, spin–orbit coupling or a Hubbard U. VASP gives the energies, forces and stresses, and our own optimiser moves the atoms and the cell, with the stress corrected for the finite cutoff."}, "values": {"volume_Å3_per_atom": 24.38, "density_g_per_cm3": 9.69, "formation_energy_eV_per_atom": -0.224, "band_gap_eV": 0.0, "magnetic_order": "none"}, "structure": {"cell": {"a": 6.639}, "sites": [["Au", "4a", 0, 0, 0], ["In", "8c", 0.25, 0.25, 0.25]], "relaxed_in": "rev-vdW-DF2", "starting_structure": "a measured one from the Crystallography Open Database", "before_relaxation": {"space_group": "Fm-3m", "cell": {"a": 6.502}, "sites": [["Au", "4a", 0, 0, 0], ["In", "8c", 0.25, 0.25, 0.25]]}}, "measured": ["Measured at an unlisted temperature: a = 6.502 Å (Wyckoff, Crystal Structures, volume 1, 1963; COD 9009001). The relaxed volume is 6.5% larger."], "notes_on_the_results": {"notes": ["Relaxed AuIn₂: space group Fm-3m, 3 atoms in the primitive cell, 24.38 Å³ per atom, 9.69 g/cm³", "Neighbours: Au has 8 In at 2.87 Å [cube]. In has 4 Au at 2.87 Å and 6 In at 3.32 Å.", "Formation energy: −0.224 eV per atom, from fcc Au (space group Fm-3m) and tetragonal In (space group I4/mmm).", "Magnetism: no moments. No lower state came from starting with parallel spins.", "Band gap (rev-vdW-DF2): none, so it is a metal. The density of states at the Fermi level, averaged over about 0.1 eV, is 0.34 per eV per atom."]}, "run_times": {"this_calculation": ["VASP, rev-vdW-DF2 single point, 3 runs (3 atoms, light settings): from 20 s (4×4×4 k-mesh, spin-polarised) to 4.0 min (7×7×7 k-mesh) on 16 vCPUs (AMD EPYC), summing to 4.8 min.", "The learned potential PET-OMat, finite-difference Hessian to precondition DFT's relaxation, 2 runs (3 atoms): 9 to 14 s each on 4 vCPUs (Intel Xeon).", "VASP, rev-vdW-DF2 relaxation, 2 runs (3 atoms): 44 s (7×7×7 k-mesh, 2 steps) and 1.9 min (12×12×12 k-mesh, 3 steps) on 16 vCPUs (AMD EPYC).", "VASP, rev-vdW-DF2 single point with band energies (3 atoms, 9×9×9 k-mesh, bands at 68 k-points): 69 s on 16 vCPUs (AMD EPYC).", "Together these used 2.3 vCPU-hours."]}}